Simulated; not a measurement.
{"formula": "Ca6As2PBr3", "space_group": "C2/m", "property": "Bader charges", "method": {"name": "r²SCAN+rVV10, with Bader's analysis of the density", "program": "our DFT code", "known_error": "In our tests on over 100 crystals, our DFT code's and VASP's mean charges of an element differed by 0.01 e in the median, and by about 0.3 e at most, in perchlorates, where our DFT code's match a calculation with all the electrons."}, "notes": ["A Bader charge is not an oxidation state: in a salt it's usually smaller, and in an alloy it also counts how the atoms share the space.", "Our own script averages the atoms' charges, and gives any maximum of the density on a bond between two like atoms of a non-metal or metalloid to those atoms.", "The remaining notes are on the crystal's structure and ground state.", "The gap in r²SCAN+rVV10 is typically 20 to 30% too narrow, by our tests."], "structure": {"cell": {"a": 7.383, "b": 12.788, "c": 7.391, "beta": 109.43}, "sites": [["Ca", "4i", 0.259, 0, 0.7918], ["Ca", "8j", 0.2336, 0.1641, 0.2085], ["As", "4g", 0, 0.3332, 0], ["P", "2a", 0, 0, 0], ["Br", "2d", 0, 0.5, 0.5], ["Br", "4h", 0, 0.1657, 0.5]], "relaxed_in": "r²SCAN+rVV10", "starting_structure": "a calculated one from the Alexandria database"}, "values": {"mean_charges_e": {"Ca": 1.46, "As": -2.01, "P": -2.05, "Br": -0.89}, "mean_basin_volumes_Å3": {"Ca": 14.6, "As": 41.5, "P": 39.1, "Br": 39.7}}, "ground_state": {"method": "r²SCAN+rVV10", "program": "our DFT code", "energy_above_hull_meV_per_atom": 7, "magnetic_order": "none"}, "run_times": {"this_property": ["Our DFT code, r²SCAN+rVV10 single point with Bader charges (12 atoms, 5×5×5 k-mesh): 12 s on 16 vCPUs (Intel Xeon)."]}}